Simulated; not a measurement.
{"material": "amorphous SiO₂/largely crystalline HfO₂ with an oxide layer of 50% Sn and 50% Sr", "family": "dipole layers between amorphous silica and largely crystalline hafnia", "design": {"dopant": "Sr", "codopant": "Sn", "share": 50}, "added_cations_1e14_per_cm2": {"Sn": 3.63, "Sr": 3.63}, "method": "Learned potentials made this structure. NEP89 quenched the two films, and PET-MAD relaxed them, and then, with every mass set to 25 u, melted the middle of the stack at 5000 K, held it at 3200 K for 4.5 ps, cooled it to 1400 K in 9 ps and then to 100 K, and relaxed it. r²SCAN at 500 eV (PAW, Γ point, dipole correction) then relaxed it for up to 12 steps, towards 0.12 eV/Å. Atoms tagged 0 stayed where the potentials put them, and those tagged 2 moved as one body. The undoped stacks' and crystalline oxides' values were calculated beforehand in the DFT code, with the same PAW files. A threshold shift is the vacuum step of a blank, which is the same stack with a layer of HfO₂, less this stack's.", "check_against_measurements": "This method missed its check: for six elements, differences between mean shifts were 0.32 V off, where 0.25 was allowed and predicting no change gives 0.44. That supports a large change's direction, and not its size. The other quantities are unchecked. No measured shift was compared for Sn. Measured with Sr alone, in other stacks: the most negative of five caps of unknown dose (Kirsch et al., Applied Physics Letters, 2008), whose shifts were 0.25 to 0.6 V in size (Sivasubramani et al., VLSI Symposium 2007).", "limits": "There is no silicon channel, gate metal or fixed charge, and the layer was put at the interface by hand. The potentials have no explicit long-range electrostatics. PET-MAD's energies favour large dipoles more than r²SCAN's do, so it probably exaggerates differences between layers. The slab's free faces can set its gap. The melt's height is fixed by an assumed volume for each oxide, which the added thickness mostly repeats.", "note": "This is one small glass. Its step scatters from glass to glass by 0.6 to 1.2 V, depending on the layer, so only the mean of many is a prediction. A state's shares are as the DFT code divides it among the atoms, and another division would give other shares.", "zero_of_the_shifts": "The blank only adds HfO₂ to HfO₂, which should shift nothing, yet its vacuum step lies 0.26 ± 0.05 V from that of the stack with no layer, for an unknown cause. So the zero of these shifts is unsure by about that much, and those from the blank were mostly more negative than the measured ones.", "threshold_shift_of_all_cells_V": {"mean": -0.624, "standard_error": 0.077, "cells": 123, "mean_from_the_stack_with_no_layer": -0.378}, "r2SCAN": {"vacuum_step_hafnia_less_silica_eV": 0.027, "slab_gap_eV": 3.29, "highest_filled_state_shares": {"O": 0.96, "Si": 0.0, "Hf": 0.04, "Sn": 0.0, "Sr": 0.0}, "lowest_empty_state_shares": {"O": 0.61, "Si": 0.08, "Hf": 0.06, "Sn": 0.19, "Sr": 0.05}, "threshold_shift_V": -1.672, "largest_force_left_eV_per_angstrom": 0.114, "dopants": {"Sn": {"effective_coordination_number": 5.45, "oxygen_bond_angstrom": 2.068, "share_of_its_oxygens_on_Si": 0.5, "share_of_its_oxygens_on_Hf": 0.5}, "Sr": {"effective_coordination_number": 5.12, "oxygen_bond_angstrom": 2.483, "share_of_its_oxygens_on_Si": 0.61, "share_of_its_oxygens_on_Hf": 0.39}}, "Si_O_Si_bridges": 40, "oxygens_on_one_Si": 15, "O_O_bonds": 0}, "structure_from_the_learned_potentials": {"cell_angstrom": [10.5, 10.5, 29.0], "elements": "O Si Si O O Si Si O O Si O O Si O O O O O Si O O O O O O O O O Si O O Si O O O Si Si O O O Si O O O Si O O Si O O Si Si Si O Si O O O O Si O O Si Si Si O Si Si O O O O O O Hf O Hf Hf O O O O Hf Hf O Hf O O O O O O Hf Hf O O Hf Hf O O Hf O O Hf Hf O O O O Hf Hf O O Hf O O Hf O O O O O Hf O O Hf O Hf O Hf O O O O Hf O O O Hf O O O O Hf Sn O Sn O O O O Sr Sr O Sr O O O O O Sn Sn Sr O", "tags": "01110100000101101000111101010101000000001111011110100011100101011101100111221122212122111222121122112212222111121121112212121211122222121122112111111111111111111111", "positions_angstrom": [[0.079, 10.281, 7.591], [7.989, 3.435, 10.911], [6.048, 5.662, 11.016], [2.244, 4.133, 12.211], [1.404, 2.57, 7.387], [6.535, 2.928, 8.987], [5.028, 10.358, 6.955], [2.867, 2.865, 5.277], [10.083, 4.404, 7.611], [9.795, 4.608, 5.999], [2.537, 8.238, 8.359], [7.859, 2.316, 9.735], [1.362, 2.436, 5.766], [9.439, 10.479, 14.503], [2.8, 0.973, 9.512], [9.0, 10.304, 5.432], [9.197, 9.154, 12.26], [5.268, 10.115, 8.534], [1.043, 3.939, 8.187], [8.203, 4.44, 5.648], [8.679, 9.461, 9.677], [9.834, 5.734, 13.182], [9.247, 4.436, 10.916], [0.572, 8.73, 10.121], [4.459, 1.349, 6.652], [9.629, 8.047, 14.883], [0.972, 0.906, 5.375], [5.922, 7.04, 10.308], [0.024, 10.211, 5.954], [1.369, 1.653, 11.617], [4.045, 9.175, 6.422], [4.683, 0.688, 12.777], [6.815, 3.069, 7.431], [0.403, 8.743, 5.432], [2.076, 5.134, 7.792], [9.358, 0.05, 8.643], [3.682, 5.298, 8.014], [0.218, 3.483, 5.239], [10.279, 6.094, 5.549], [7.656, 1.917, 5.312], [8.984, 5.782, 11.853], [2.978, 7.154, 12.493], [9.159, 7.055, 10.842], [5.947, 1.121, 13.697], [0.621, 7.326, 6.172], [4.004, 5.23, 9.579], [4.872, 5.106, 11.971], [4.433, 0.744, 9.591], [4.907, 0.342, 11.114], [2.228, 7.192, 5.962], [8.83, 9.112, 13.915], [4.264, 2.882, 6.123], [7.805, 0.562, 6.177], [8.265, 0.832, 7.722], [1.31, 1.661, 9.991], [5.173, 2.168, 9.313], [6.668, 4.301, 10.048], [6.435, 10.212, 6.173], [4.238, 3.925, 7.38], [1.252, 2.636, 15.675], [4.31, 6.599, 7.26], [1.468, 6.341, 10.035], [3.308, 7.849, 6.971], [2.2, 2.607, 12.645], [1.206, 7.611, 9.078], [10.359, 0.993, 9.628], [7.058, 3.302, 5.86], [9.611, 8.603, 10.786], [1.187, 1.055, 16.176], [5.545, 3.432, 5.244], [0.199, 7.421, 7.757], [1.222, 3.285, 9.661], [9.117, 6.809, 20.032], [6.908, 2.183, 18.234], [4.171, 3.816, 22.235], [0.289, 3.819, 23.71], [5.499, 9.074, 19.649], [2.82, 7.805, 14.323], [5.586, 5.571, 21.753], [3.057, 5.566, 21.947], [2.731, 0.314, 23.758], [1.438, 2.449, 14.049], [6.835, 2.065, 23.336], [0.346, 9.67, 15.916], [8.308, 5.566, 21.948], [6.836, 9.064, 23.336], [1.85, 1.203, 18.852], [4.324, 1.957, 18.023], [10.148, 5.409, 17.483], [7.98, 7.314, 23.76], [5.54, 3.819, 23.708], [5.584, 2.069, 21.75], [2.965, 7.609, 18.43], [1.586, 9.063, 23.337], [9.532, 0.646, 19.989], [1.621, 3.994, 19.205], [1.585, 5.565, 23.338], [4.172, 7.316, 22.237], [1.9, 9.066, 17.177], [9.483, 9.774, 17.344], [1.585, 2.065, 23.336], [0.29, 0.318, 23.709], [4.418, 9.674, 13.309], [9.423, 3.816, 22.236], [9.422, 7.317, 22.236], [0.289, 7.32, 23.712], [0.335, 2.07, 21.752], [6.779, 0.047, 16.508], [7.623, 2.75, 15.695], [5.85, 2.008, 16.512], [7.368, 5.93, 19.917], [3.058, 9.065, 21.948], [9.563, 2.292, 17.941], [5.526, 1.875, 19.694], [7.981, 0.314, 23.758], [1.386, 7.099, 19.353], [8.382, 0.556, 18.296], [3.704, 5.871, 17.791], [2.73, 7.312, 23.76], [3.057, 2.067, 21.947], [4.642, 7.962, 15.38], [8.307, 9.066, 21.948], [2.956, 0.342, 17.458], [2.731, 3.815, 23.761], [4.499, 3.656, 19.958], [9.421, 0.316, 22.235], [4.369, 0.32, 20.183], [3.365, 3.926, 18.182], [7.443, 4.845, 18.338], [4.171, 0.316, 22.235], [5.539, 0.32, 23.708], [0.336, 5.57, 21.753], [8.308, 2.067, 21.946], [5.539, 7.319, 23.711], [0.205, 5.56, 19.432], [0.336, 9.069, 21.752], [7.212, 8.923, 13.914], [4.232, 9.298, 18.091], [6.836, 5.565, 23.337], [5.586, 9.069, 21.753], [4.091, 7.587, 20.103], [6.867, 0.042, 19.556], [7.981, 3.815, 23.76], [0.324, 2.188, 19.6], [8.726, 3.916, 16.996], [9.597, 3.898, 20.159], [2.964, 5.674, 11.238], [4.274, 0.636, 15.857], [1.663, 9.302, 14.389], [10.377, 3.549, 15.602], [3.709, 1.989, 12.785], [6.436, 8.894, 11.485], [9.178, 2.217, 13.903], [7.338, 5.716, 12.102], [6.004, 6.186, 16.706], [8.268, 5.435, 15.614], [6.546, 7.432, 19.016], [5.165, 3.875, 16.208], [2.41, 3.307, 16.512], [7.565, 2.915, 12.315], [5.62, 9.734, 15.082], [10.133, 6.021, 15.223], [5.84, 3.783, 13.794], [1.535, 6.524, 15.186]]}, "structure_after_r2SCAN": {"cell_angstrom": [10.5, 10.5, 29.0], "elements": "O Si Si O O Si Si O O Si O O Si O O O O O Si O O O O O O O O O Si O O Si O O O Si Si O O O Si O O O Si O O Si O O Si Si Si O Si O O O O Si O O Si Si Si O Si Si O O O O O O Hf O Hf Hf O O O O Hf Hf O Hf O O O O O O Hf Hf O O Hf Hf O O Hf O O Hf Hf O O O O Hf Hf O O Hf O O Hf O O O O O Hf O O Hf O Hf O Hf O O O O Hf O O O Hf O O O O Hf Sn O Sn O O O O Sr Sr O Sr O O O O O Sn Sn Sr O", "tags": "01110100000101101000111101010101000000001111011110100011100101011101100111221122212122111222121122112212222111121121112212121211122222121122112111111111111111111111", "positions_angstrom": [[0.079, 10.281, 7.591], [8.006, 3.403, 10.834], [6.074, 5.678, 10.844], [2.226, 4.18, 12.086], [1.404, 2.57, 7.387], [6.498, 2.894, 8.968], [5.028, 10.358, 6.955], [2.867, 2.865, 5.277], [10.083, 4.404, 7.611], [9.795, 4.608, 5.999], [2.537, 8.238, 8.359], [7.795, 2.241, 9.72], [1.362, 2.436, 5.766], [9.253, 10.409, 14.294], [2.784, 0.948, 9.48], [9.0, 10.304, 5.432], [8.957, 8.93, 12.163], [5.268, 10.115, 8.534], [1.043, 3.939, 8.187], [8.203, 4.44, 5.648], [8.65, 9.438, 9.603], [9.841, 5.748, 13.016], [9.277, 4.373, 10.767], [0.533, 8.745, 10.113], [4.459, 1.349, 6.652], [9.489, 8.001, 14.815], [0.972, 0.906, 5.375], [6.0, 7.033, 10.082], [0.024, 10.211, 5.954], [1.352, 1.661, 11.574], [4.045, 9.175, 6.422], [4.669, 0.784, 12.742], [6.815, 3.069, 7.431], [0.403, 8.743, 5.432], [2.076, 5.134, 7.792], [9.358, 0.05, 8.643], [3.682, 5.298, 8.014], [0.218, 3.483, 5.239], [10.279, 6.094, 5.549], [7.656, 1.917, 5.312], [9.044, 5.755, 11.657], [3.061, 7.263, 12.39], [9.246, 6.955, 10.577], [5.911, 1.176, 13.702], [0.621, 7.326, 6.172], [4.038, 5.224, 9.565], [4.945, 5.231, 11.91], [4.42, 0.742, 9.577], [4.94, 0.399, 11.086], [2.228, 7.192, 5.962], [8.648, 9.002, 13.833], [4.264, 2.882, 6.123], [7.805, 0.562, 6.177], [8.265, 0.832, 7.722], [1.302, 1.65, 9.961], [5.116, 2.177, 9.26], [6.673, 4.272, 9.975], [6.435, 10.212, 6.173], [4.238, 3.925, 7.38], [1.125, 2.765, 15.508], [4.31, 6.599, 7.26], [1.515, 6.368, 10.024], [3.308, 7.849, 6.971], [2.194, 2.664, 12.549], [1.198, 7.629, 9.084], [10.334, 1.0, 9.623], [7.058, 3.302, 5.86], [9.529, 8.533, 10.691], [0.969, 1.177, 15.961], [5.545, 3.432, 5.244], [0.199, 7.421, 7.757], [1.217, 3.274, 9.643], [8.972, 7.035, 19.726], [6.827, 2.395, 17.898], [4.048, 4.054, 21.934], [0.166, 4.056, 23.409], [5.38, 9.309, 19.367], [2.665, 7.893, 14.208], [5.463, 5.808, 21.452], [2.934, 5.803, 21.646], [2.608, 0.552, 23.457], [1.378, 2.546, 13.911], [6.711, 2.303, 23.035], [0.215, 9.752, 15.738], [8.185, 5.804, 21.647], [6.712, 9.302, 23.035], [1.757, 1.483, 18.608], [4.246, 2.162, 17.731], [9.923, 5.552, 17.205], [7.857, 7.552, 23.458], [5.417, 4.056, 23.407], [5.46, 2.306, 21.449], [2.884, 7.764, 18.132], [1.463, 9.301, 23.036], [9.414, 0.846, 19.711], [1.45, 4.219, 18.974], [1.462, 5.802, 23.037], [4.049, 7.554, 21.936], [1.8, 9.223, 16.929], [9.335, 9.878, 17.13], [1.462, 2.303, 23.035], [0.166, 0.556, 23.408], [4.348, 9.758, 13.226], [9.299, 4.053, 21.935], [9.298, 7.555, 21.935], [0.166, 7.558, 23.411], [0.212, 2.307, 21.451], [6.611, 0.135, 16.41], [7.585, 2.762, 15.44], [5.704, 2.147, 16.156], [7.211, 6.165, 19.677], [2.935, 9.302, 21.647], [9.46, 2.436, 17.658], [5.449, 2.083, 19.391], [7.858, 0.552, 23.457], [1.277, 7.268, 19.003], [8.257, 0.716, 18.034], [3.589, 5.984, 17.553], [2.607, 7.55, 23.459], [2.934, 2.305, 21.646], [4.43, 8.061, 15.326], [8.184, 9.304, 21.647], [2.838, 0.542, 17.248], [2.608, 4.053, 23.46], [4.383, 3.86, 19.688], [9.298, 0.554, 21.934], [4.25, 0.558, 19.866], [3.189, 4.079, 18.016], [7.255, 5.033, 18.13], [4.047, 0.554, 21.934], [5.416, 0.558, 23.407], [0.213, 5.808, 21.452], [8.184, 2.305, 21.645], [5.416, 7.557, 23.41], [0.041, 5.788, 19.156], [0.212, 9.307, 21.451], [7.032, 8.824, 13.911], [4.114, 9.503, 17.814], [6.713, 5.802, 23.036], [5.463, 9.307, 21.452], [3.977, 7.805, 19.804], [6.749, 0.286, 19.323], [7.858, 4.052, 23.459], [0.182, 2.406, 19.339], [8.478, 4.0, 16.814], [9.438, 4.113, 19.851], [3.019, 5.722, 11.221], [4.096, 0.763, 15.62], [1.459, 9.344, 14.149], [10.278, 3.709, 15.383], [3.686, 2.052, 12.668], [6.16, 8.781, 11.559], [9.21, 2.133, 13.757], [7.399, 5.748, 11.906], [5.864, 6.353, 16.528], [8.07, 5.443, 15.323], [6.416, 7.654, 18.731], [5.173, 4.028, 15.858], [2.307, 3.39, 16.332], [7.607, 2.934, 12.256], [5.462, 9.789, 15.028], [10.027, 5.989, 15.089], [6.32, 4.284, 13.777], [1.43, 6.568, 15.026]]}, "run_times": ["melt and quench of 2 cells with the learned potential PET-MAD, 64 runs (164 atoms): 2,154 to 6,388 s each on 4 vCPUs (AMD EPYC, Intel Xeon).", "r²SCAN relaxation, 127 runs (164 atoms): 113 to 1,072 s each on 16 vCPUs (AMD EPYC, Intel Xeon).", "HSE06 single point, 3 runs (164 atoms): 432 to 1,224 s each on 16 vCPUs (AMD EPYC, Intel Xeon)."]}